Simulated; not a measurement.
{"formula": "MgFeP2O7", "space_group": "P-1", "property": "refractive index and optical absorption", "method": {"name": "r²SCAN+U by independent particles, moved to HSE06's gap, without excitons, local fields, phonons or spin–orbit coupling", "program": "dft", "known_error": "We have no test on magnets, and in our tests on 54 other crystals with direct gaps over 1.2 eV, it missed the refractive index measured below the gap by 3% on average."}, "notes": ["In a magnet one shift for all transitions is crude, and those within an ion's own shell, which colour many such crystals, are missing.", "The onsets share the error of HSE06's gap. In our tests on 44 magnetic insulators of 3d metals, HSE06 missed the measured gap, mostly an edge of absorption, by 0.7 eV on average, and was usually too wide.", "The remaining notes are on the crystal's structure and ground state.", "In our tests on oxides, the gap in r²SCAN with a U missed measured ones by 0.5 eV on average, and was about as often too wide as too narrow.", "r²SCAN+U can choose the wrong magnetic order, or give one to a crystal that really has none."], "caution": "The crystal's structure or ground state is in some doubt; see the notes after the results.", "values": {"refractive_index_at_long_wavelengths": 1.66, "electronic_permittivity": 2.74, "refractive_index_at_589_nm": 1.67, "refractive_index_at_589_nm_by_polarisation": {"nearly perpendicular to the ab plane": 1.65, "at 35° from b": 1.68, "at 24° from a": 1.69}, "birefringence_at_long_wavelengths": 0.032, "birefringence_at_589_nm": 0.034, "abbe_number": 62, "onset_of_direct_absorption_at_1_per_μm_eV": 4.56, "onset_above_band_gap_eV": 0.29, "onset_of_direct_absorption_at_10_per_μm_eV": 6.75, "direct_absorption_at_589_nm_per_μm": 0, "efficiency_of_an_ideal_solar_cell_0.5_μm_thick_by_direct_absorption_percent": 0.0}, "structure": {"cell": {"a": 6.145, "b": 6.7, "c": 7.012, "alpha": 77.73, "beta": 64.78, "gamma": 79.95}, "sites": [["Mg", "2i", 0.1946, 0.1619, 0.3814], ["Fe", "2i", 0.4091, 0.3073, 0.6968], ["P", "2i", 0.1426, 0.635, 0.195], ["P", "2i", 0.2661, 0.8195, 0.7435], ["O", "2i", 0.0949, 0.9242, 0.6394], ["O", "2i", 0.0954, 0.7547, 0.9871], ["O", "2i", 0.1123, 0.3299, 0.629], ["O", "2i", 0.2169, 0.4137, 0.167], ["O", "2i", 0.3204, 0.7485, 0.2164], ["O", "2i", 0.4041, 0.6287, 0.6467], ["O", "2i", 0.4455, 0.9607, 0.7274]], "relaxed_in": "r²SCAN+U (U = 2.5 eV on Fe)", "starting_structure": "a calculated one from the Materials Project"}, "ground_state": {"method": "r²SCAN+U", "program": "dft", "energy_above_hull_meV_per_atom": 31, "magnetic_order": "antiferromagnetic"}, "notes_on_the_results": {"notes": ["Every transition is moved up by 0.68 eV, which makes the least direct gap 4.28 eV, as in HSE06. That is also its band gap, to within 0.02 eV.", "The transition across r²SCAN+U's least direct gap is weak: its Kane energy 2|p|²/m is 0.02 eV, as a mean over polarisations. The first transition at that point whose mean Kane energy is 1 eV or more lies 2.96 eV higher.", "Some polarisation reaches 1 per μm at 4.34 eV, and each has done so by 5.58 eV. But they don't all reach it at once until 6.26 eV.", "The remaining notes are on the crystal's structure and ground state.", "The crystal lies 31 meV per atom above another structure of this formula, one from the Materials Project in space group P-1 too but with its atoms arranged differently."]}, "run_times": {"this_property": ["HSE06 single point with band energies (44 atoms, 12 k-points, bands at 7 k-points, spin-polarised): 2.4 min on 16 vCPUs (AMD EPYC).", "r²SCAN+U single point with independent-particle optics (44 atoms, 90 k-points, 292 bands, k·p interpolation between the k-points, spin-polarised): 3.9 min on 16 vCPUs (AMD EPYC).", "r²SCAN+U single point with independent-particle optics (44 atoms, 90 k-points, 1 k-point for the optics, 90 empty bands, spin-polarised): 3.0 min on 16 vCPUs (AMD EPYC).", "Together these used 2.5 vCPU-hours."]}}